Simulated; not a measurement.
{"material": "amorphous Al₂Si₂O₇ on InGaAs₂", "family": "amorphous insulators on silicon, germanium and other cubic channels", "design": {"channel": "InGaAs2", "host": "Si", "guest": "Al", "share": 0.5, "nitrogen": 0}, "what": "one periodic stack of amorphous Al₂Si₂O₇ and InGaAs₂(001), with two interfaces", "formula": "Al30Ga24In24As40O117Si30", "method": "A stack is periodic, with two abrupt interfaces on InGaAs₂(001), and has no native oxide, interlayer, hydrogen or fixed charge. Both of the channel's faces end in Ga and In. The insulator has just enough extra anions to take the electrons of the faces' cut bonds. The channel is an unstrained, ordered cell of eight atoms, and not a random alloy. The insulator was melted and quenched between the faces by the learned potential PET-MAD, with every mass set to 25 u, under restraints that keep the channel whole, its back bonds free of anions, the anions apart and the film unpolarised. Then r²SCAN relaxed it for up to about eight steps at one k-point, with the channel's inner planes held, and lined up the two sides by the potentials at their atoms. The insulator's edges are medians over 6 cells of the glass alone, which PET-MAD quenched and r²SCAN relaxed. They are from PBE0 with 1/ε∞ of exact exchange, in one snapshot of PET-MAD's zero-point and 300 K vibrations. The channel's edges are HSE06's at r²SCAN's lattice, with the valence edge raised as spin–orbit coupling raises r²SCAN's. The code is our DFT code, but for the channel's lattice and spin–orbit shift and the glass's ε∞, which are VASP's.", "check_against_measurements": {"summary": "This method failed its check, against internal photoemission from one group on 12 channels and photoemission from seven groups on silicon. Between channels, a change in the insulator's conduction edge over the channel's valence edge was 0.68 eV off (root mean square), where 0.5 was allowed and predicting no change gives 0.70. A change of insulator was 0.69 eV off for electrons, against 0.64, and 0.87 for holes, against 0.92. Without silica, both were about twice as far off as predicting no change. Against internal photoemission, the conduction edges of insulators other than silica lay 0.5 eV too low on silicon, on average, and 0.5 eV too high on germanium. Barriers for holes were 0.7 eV too high on average, and Al₂O₃'s and HfO₂'s on silicon 0.9 to 2.3 eV too high. Nine of the alloy channels weren't compared, SiGe among them. The channel's gap, which the barrier for electrons subtracts, is unchecked, as are the density, the permittivity and the bonds.", "properties": {}}, "caveats": ["The potential feels no long-range field, and it sets where the ions near the interface end up, and so the interface's dipole. Melting eight pairs again in r²SCAN moved their mean barriers by up to 0.7 eV, and the standard errors leave that out.", "A stack has a gap if r²SCAN gives it over 0.3 eV at its one k-point. The others are averaged in, and the mean is unsound if they are the majority.", "By our own rule, a cell is partly crystallised if its cations' strongest Bragg peak is over half a perfect crystal's. Glassy ones have 0.15 to 0.4 of it, and some lie between.", "The hybrid's gaps of these glasses can miss those of real films by about 2 eV either way. Silica's is 9.9 eV against a measured 8.9 (Afanas'ev and Stesmans, 2000)."], "against_photoemission": "This very pair wasn't compared. In the check's Al₂O₃ on InGaAs₂, the insulator's conduction edge over the channel's valence edge is 0.27 eV below one group's measured value, and the barrier for holes is 1.33 eV above what follows from that group's gap of the insulator. This design may miss by another amount.", "this_stack": {"electron_barrier_ev": 5.359, "hole_barrier_ev": 2.675, "r2scan_gap_at_one_k_point_ev": 0.808}, "mean_of_all_stacks": {"electron_barrier_ev": 4.324, "hole_barrier_ev": 3.711, "percent_with_a_gap": 100.0}, "partly_crystallised": false, "strongest_bragg_peak_of_the_cations": 0.136, "mean_atom_of_the_channel_faces": {"bonds_to_insulator_anions": 2.188, "bonds_to_insulator_cations": 0.125, "bonds_along_the_face": 0.0, "share_with_under_four_bonds": 0.188}, "largest_force_left_ev_angstrom": 0.09, "quench_ps": 13.8, "structure_from_learned_potential": {"lattice_angstrom": [[11.782, 0.0, 0.0], [0.0, 11.782, 0.0], [0.0, 0.0, 35.287]], "sites_fractional": [["Ga", 0.0039, 0.0582, 0.4255], ["In", 0.246, 0.2561, 0.4043], ["Ga", 0.9018, 0.4924, 0.4253], ["In", 0.221, 0.7218, 0.4211], ["Ga", 0.5439, 0.0266, 0.42], ["In", 0.7697, 0.2668, 0.3992], ["Ga", 0.4924, 0.4832, 0.4051], ["In", 0.702, 0.703, 0.4258], ["As", 0.1014, 0.3923, 0.3768], ["As", 0.3932, 0.1145, 0.3771], ["As", 0.1051, 0.881, 0.3856], ["As", 0.3774, 0.6313, 0.3761], ["As", 0.615, 0.3761, 0.3633], ["As", 0.9012, 0.1205, 0.3692], ["As", 0.619, 0.8696, 0.3803], ["As", 0.8716, 0.6409, 0.3798], ["Ga", 0.0119, 0.2592, 0.3324], ["In", 0.2465, 0.9916, 0.3369], ["Ga", 0.0051, 0.7582, 0.3362], ["In", 0.2469, 0.4957, 0.3336], ["Ga", 0.4941, 0.2413, 0.3315], ["In", 0.7486, 0.9927, 0.3344], ["Ga", 0.4988, 0.7561, 0.3347], ["In", 0.7589, 0.5106, 0.3312], ["As", 0.1151, 0.125, 0.2921], ["As", 0.385, 0.375, 0.2921], ["As", 0.1151, 0.625, 0.2921], ["As", 0.385, 0.875, 0.2921], ["As", 0.6151, 0.125, 0.2921], ["As", 0.885, 0.375, 0.2921], ["As", 0.6151, 0.625, 0.2921], ["As", 0.885, 0.875, 0.2921], ["Ga", 0.0, 0.0, 0.2504], ["In", 0.25, 0.25, 0.2504], ["Ga", 0.0, 0.5, 0.2504], ["In", 0.25, 0.75, 0.2504], ["Ga", 0.5, 0.0, 0.2504], ["In", 0.75, 0.25, 0.2504], ["Ga", 0.5, 0.5, 0.2504], ["In", 0.75, 0.75, 0.2504], ["As", 0.1151, 0.375, 0.2087], ["As", 0.385, 0.125, 0.2087], ["As", 0.1151, 0.875, 0.2087], ["As", 0.385, 0.625, 0.2087], ["As", 0.6151, 0.375, 0.2087], ["As", 0.885, 0.125, 0.2087], ["As", 0.6151, 0.875, 0.2087], ["As", 0.885, 0.625, 0.2087], ["Ga", 0.0, 0.25, 0.1669], ["In", 0.25, 0.0, 0.1669], ["Ga", 0.0, 0.75, 0.1669], ["In", 0.25, 0.5, 0.1669], ["Ga", 0.5, 0.25, 0.1669], ["In", 0.75, 0.0, 0.1669], ["Ga", 0.5, 0.75, 0.1669], ["In", 0.75, 0.5, 0.1669], ["As", 0.1151, 0.125, 0.1252], ["As", 0.385, 0.375, 0.1252], ["As", 0.1151, 0.625, 0.1252], ["As", 0.385, 0.875, 0.1252], ["As", 0.6151, 0.125, 0.1252], ["As", 0.885, 0.375, 0.1252], ["As", 0.6151, 0.625, 0.1252], ["As", 0.885, 0.875, 0.1252], ["Ga", 0.9911, 0.0127, 0.0837], ["In", 0.2385, 0.265, 0.0822], ["Ga", 0.998, 0.5073, 0.085], ["In", 0.2453, 0.7532, 0.0843], ["Ga", 0.499, 0.0084, 0.0828], ["In", 0.7521, 0.2459, 0.0846], ["Ga", 0.4964, 0.5021, 0.0847], ["In", 0.7366, 0.7638, 0.0845], ["As", 0.1153, 0.4054, 0.04], ["As", 0.3865, 0.1463, 0.0409], ["As", 0.109, 0.8899, 0.0448], ["As", 0.378, 0.6255, 0.0432], ["As", 0.6225, 0.3809, 0.047], ["As", 0.8831, 0.1365, 0.0377], ["As", 0.6267, 0.9024, 0.0384], ["As", 0.8814, 0.644, 0.047], ["Ga", 0.9888, 0.2899, 0.0018], ["In", 0.2667, 0.9942, 0.0082], ["Ga", 0.9759, 0.7815, 0.0055], ["In", 0.2296, 0.5469, 0.9917], ["Ga", 0.5253, 0.2575, 0.0026], ["In", 0.7571, 0.0273, 0.9853], ["Ga", 0.4848, 0.7778, 0.0132], ["In", 0.7797, 0.491, 0.0097], ["Al", 0.4983, 0.8305, 0.7538], ["O", 0.1429, 0.121, 0.4407], ["O", 0.3893, 0.4067, 0.6551], ["Si", 0.7736, 0.8821, 0.6363], ["O", 0.2371, 0.8295, 0.8523], ["O", 0.9848, 0.0644, 0.9181], ["O", 0.2175, 0.2038, 0.6619], ["O", 0.8173, 0.518, 0.8037], ["O", 0.884, 0.3852, 0.9764], ["O", 0.9008, 0.893, 0.976], ["O", 0.9199, 0.078, 0.7762], ["O", 0.5043, 0.2452, 0.4775], ["Si", 0.4614, 0.2695, 0.865], ["O", 0.634, 0.4739, 0.512], ["O", 0.6048, 0.5269, 0.7533], ["O", 0.7163, 0.7121, 0.787], ["O", 0.2132, 0.5481, 0.5367], ["O", 0.3652, 0.8637, 0.9891], ["Si", 0.3621, 0.7901, 0.867], ["O", 0.8754, 0.0654, 0.5404], ["Al", 0.1895, 0.0544, 0.5624], ["Al", 0.6063, 0.7021, 0.6742], ["O", 0.3375, 0.2106, 0.8582], ["O", 0.1727, 0.645, 0.4686], ["O", 0.6014, 0.0758, 0.7188], ["O", 0.9018, 0.8538, 0.6494], ["Al", 0.3736, 0.7803, 0.9471], ["O", 0.5788, 0.0366, 0.8437], ["O", 0.9153, 0.2589, 0.9088], ["Si", 0.9767, 0.7367, 0.6465], ["Al", 0.936, 0.9872, 0.8143], ["Si", 0.1899, 0.9579, 0.8455], ["O", 0.4182, 0.4267, 0.5615], ["O", 0.2537, 0.6898, 0.9468], ["Al", 0.825, 0.5154, 0.6719], ["Al", 0.8954, 0.4356, 0.773], ["O", 0.2016, 0.6447, 0.7925], ["O", 0.115, 0.9306, 0.5702], ["Si", 0.5729, 0.9048, 0.8366], ["Al", 0.5969, 0.4389, 0.9401], ["O", 0.5049, 0.1229, 0.5374], ["Al", 0.3045, 0.7155, 0.767], ["Si", 0.8652, 0.1341, 0.4989], ["O", 0.86, 0.1031, 0.8421], ["Si", 0.6761, 0.4663, 0.722], ["Si", 0.6795, 0.4808, 0.4703], ["Al", 0.847, 0.6577, 0.8093], ["O", 0.7144, 0.9248, 0.5223], ["O", 0.8147, 0.4026, 0.6418], ["O", 0.3915, 0.8526, 0.9066], ["O", 0.4225, 0.3957, 0.8857], ["O", 0.6038, 0.8899, 0.7879], ["O", 0.4595, 0.696, 0.7718], ["Si", 0.2227, 0.1282, 0.4793], ["Si", 0.6098, 0.8829, 0.4969], ["O", 0.5867, 0.2217, 0.6537], ["O", 0.5463, 0.9863, 0.4726], ["Al", 0.9715, 0.9203, 0.9319], ["O", 0.0779, 0.7374, 0.6777], ["O", 0.4914, 0.8699, 0.5249], ["Si", 0.9665, 0.5952, 0.8779], ["O", 0.6321, 0.3402, 0.7165], ["O", 0.4217, 0.2203, 0.696], ["O", 0.2644, 0.0762, 0.7374], ["O", 0.9006, 0.0534, 0.4635], ["O", 0.3699, 0.6553, 0.8725], ["O", 0.412, 0.4521, 0.4875], ["O", 0.7957, 0.1837, 0.6216], ["O", 0.1025, 0.8575, 0.9388], ["O", 0.0555, 0.9556, 0.8402], ["O", 0.8685, 0.9088, 0.8952], ["Al", 0.9988, 0.22, 0.5539], ["Si", 0.0305, 0.1974, 0.9217], ["O", 0.2813, 0.2573, 0.4711], ["O", 0.1296, 0.2222, 0.8917], ["O", 0.092, 0.735, 0.5321], ["Al", 0.8518, 0.0634, 0.8895], ["O", 0.6201, 0.161, 0.9769], ["O", 0.5335, 0.2114, 0.899], ["O", 0.2757, 0.7547, 0.6479], ["O", 0.3981, 0.3651, 0.4224], ["O", 0.7673, 0.8923, 0.7371], ["O", 0.0678, 0.2173, 0.9651], ["O", 0.9057, 0.3444, 0.4254], ["Al", 0.6686, 0.1157, 0.6308], ["O", 0.4868, 0.3577, 0.962], ["O", 0.7023, 0.152, 0.7888], ["Si", 0.0423, 0.8163, 0.565], ["O", 0.2073, 0.3991, 0.6112], ["Al", 0.6472, 0.1971, 0.9283], ["O", 0.1163, 0.1755, 0.5843], ["O", 0.7172, 0.9887, 0.6605], ["Si", 0.2816, 0.4767, 0.6429], ["Al", 0.286, 0.4748, 0.571], ["O", 0.9018, 0.4999, 0.9022], ["O", 0.0358, 0.4891, 0.7721], ["O", 0.7989, 0.5481, 0.4617], ["O", 0.7318, 0.7411, 0.9284], ["O", 0.677, 0.5639, 0.685], ["O", 0.6953, 0.775, 0.6437], ["Al", 0.4934, 0.4971, 0.5271], ["O", 0.5038, 0.72, 0.9638], ["Si", 0.0716, 0.5981, 0.7975], ["O", 0.3199, 0.575, 0.61], ["O", 0.6433, 0.1502, 0.4287], ["O", 0.749, 0.0873, 0.9253], ["O", 0.9027, 0.6265, 0.6549], ["Al", 0.3582, 0.3487, 0.9333], ["O", 0.5557, 0.5539, 0.9116], ["O", 0.8645, 0.6841, 0.8613], ["O", 0.5505, 0.5573, 0.8325], ["Al", 0.854, 0.3821, 0.9256], ["Si", 0.3776, 0.7005, 0.6238], ["Si", 0.4228, 0.7523, 0.5411], ["Si", 0.1199, 0.7218, 0.9403], ["Al", 0.5734, 0.2113, 0.7044], ["O", 0.3981, 0.2082, 0.6048], ["O", 0.7047, 0.3423, 0.9268], ["O", 0.7706, 0.9387, 0.5942], ["Al", 0.2882, 0.166, 0.7012], ["O", 0.6659, 0.5397, 0.9695], ["Al", 0.4671, 0.5444, 0.8707], ["Si", 0.2052, 0.6894, 0.6815], ["O", 0.9781, 0.6981, 0.7907], ["O", 0.4968, 0.6438, 0.5341], ["O", 0.9152, 0.8465, 0.5486], ["O", 0.0473, 0.5606, 0.8432], ["O", 0.4504, 0.8436, 0.8362], ["O", 0.3599, 0.8835, 0.7615], ["Al", 0.5659, 0.1384, 0.8066], ["O", 0.154, 0.1171, 0.5179], ["O", 0.0309, 0.7422, 0.6037], ["Al", 0.7785, 0.7906, 0.8854], ["Si", 0.8781, 0.2945, 0.6235], ["O", 0.8337, 0.8794, 0.8099], ["Al", 0.6665, 0.953, 0.7071], ["O", 0.6611, 0.8297, 0.8593], ["O", 0.3145, 0.2055, 0.9306], ["O", 0.2476, 0.0135, 0.8084], ["O", 0.5285, 0.2706, 0.8265], ["O", 0.5577, 0.0522, 0.6043], ["O", 0.9542, 0.2338, 0.507], ["Si", 0.6367, 0.2242, 0.4684], ["Si", 0.2556, 0.1636, 0.8913], ["O", 0.9973, 0.2762, 0.6464], ["Si", 0.4559, 0.1086, 0.5803], ["O", 0.2299, 0.0309, 0.8831], ["O", 0.5975, 0.5507, 0.4388], ["Si", 0.1954, 0.6647, 0.5137], ["O", 0.6852, 0.3488, 0.4541], ["O", 0.3241, 0.0371, 0.4797], ["Si", 0.8351, 0.1702, 0.7951], ["Al", 0.4291, 0.0185, 0.5139], ["O", 0.5725, 0.8212, 0.7097], ["Al", 0.4437, 0.2707, 0.647], ["O", 0.2611, 0.4418, 0.9497], ["O", 0.483, 0.673, 0.6497], ["O", 0.0697, 0.6733, 0.9811], ["O", 0.7312, 0.1733, 0.4963], ["Si", 0.7408, 0.849, 0.7786], ["Al", 0.5833, 0.6142, 0.7903], ["Al", 0.6226, 0.6583, 0.9411], ["O", 0.3064, 0.7505, 0.5167], ["O", 0.2105, 0.5496, 0.6729], ["O", 0.877, 0.2954, 0.7872], ["O", 0.6412, 0.7742, 0.4735], ["O", 0.0477, 0.668, 0.9067], ["Al", 0.1306, 0.2602, 0.6277], ["O", 0.2641, 0.7117, 0.7207], ["O", 0.8197, 0.465, 0.7236], ["Si", 0.3324, 0.0201, 0.7726], ["O", 0.3404, 0.0303, 0.5632], ["Si", 0.4006, 0.3331, 0.468], ["Si", 0.819, 0.9416, 0.5518], ["O", 0.3983, 0.7731, 0.5856], ["O", 0.4489, 0.0844, 0.7808], ["O", 0.923, 0.3139, 0.5799]]}, "structure_after_r2scan": {"lattice_angstrom": [[11.782, 0.0, 0.0], [0.0, 11.782, 0.0], [0.0, 0.0, 35.287]], "sites_fractional": [["Ga", 0.01, 0.0429, 0.4253], ["In", 0.247, 0.2463, 0.4048], ["Ga", 0.9088, 0.4847, 0.4252], ["In", 0.2254, 0.7157, 0.422], ["Ga", 0.5462, 0.0144, 0.4208], ["In", 0.7704, 0.2584, 0.3988], ["Ga", 0.4926, 0.4732, 0.4071], ["In", 0.7066, 0.6899, 0.426], ["As", 0.1051, 0.3866, 0.3777], ["As", 0.3961, 0.1084, 0.3769], ["As", 0.107, 0.8725, 0.3851], ["As", 0.3819, 0.626, 0.3774], ["As", 0.616, 0.3707, 0.3639], ["As", 0.9053, 0.1135, 0.3696], ["As", 0.6209, 0.8597, 0.3802], ["As", 0.8763, 0.6354, 0.3801], ["Ga", 0.0107, 0.2576, 0.333], ["In", 0.2461, 0.9901, 0.3372], ["Ga", 0.004, 0.7552, 0.3358], ["In", 0.2471, 0.4946, 0.3345], ["Ga", 0.4925, 0.2395, 0.3317], ["In", 0.7472, 0.9907, 0.3354], ["Ga", 0.4989, 0.7532, 0.3347], ["In", 0.7572, 0.5086, 0.3321], ["As", 0.1151, 0.125, 0.2921], ["As", 0.385, 0.375, 0.2921], ["As", 0.1151, 0.625, 0.2921], ["As", 0.385, 0.875, 0.2921], ["As", 0.6151, 0.125, 0.2921], ["As", 0.885, 0.375, 0.2921], ["As", 0.6151, 0.625, 0.2921], ["As", 0.885, 0.875, 0.2921], ["Ga", 0.0, 0.0, 0.2504], ["In", 0.25, 0.25, 0.2504], ["Ga", 0.0, 0.5, 0.2504], ["In", 0.25, 0.75, 0.2504], ["Ga", 0.5, 0.0, 0.2504], ["In", 0.75, 0.25, 0.2504], ["Ga", 0.5, 0.5, 0.2504], ["In", 0.75, 0.75, 0.2504], ["As", 0.1151, 0.375, 0.2087], ["As", 0.385, 0.125, 0.2087], ["As", 0.1151, 0.875, 0.2087], ["As", 0.385, 0.625, 0.2087], ["As", 0.6151, 0.375, 0.2087], ["As", 0.885, 0.125, 0.2087], ["As", 0.6151, 0.875, 0.2087], ["As", 0.885, 0.625, 0.2087], ["Ga", 0.0, 0.25, 0.1669], ["In", 0.25, 0.0, 0.1669], ["Ga", 0.0, 0.75, 0.1669], ["In", 0.25, 0.5, 0.1669], ["Ga", 0.5, 0.25, 0.1669], ["In", 0.75, 0.0, 0.1669], ["Ga", 0.5, 0.75, 0.1669], ["In", 0.75, 0.5, 0.1669], ["As", 0.1151, 0.125, 0.1252], ["As", 0.385, 0.375, 0.1252], ["As", 0.1151, 0.625, 0.1252], ["As", 0.385, 0.875, 0.1252], ["As", 0.6151, 0.125, 0.1252], ["As", 0.885, 0.375, 0.1252], ["As", 0.6151, 0.625, 0.1252], ["As", 0.885, 0.875, 0.1252], ["Ga", 0.9926, 0.0099, 0.0827], ["In", 0.2397, 0.2625, 0.0816], ["Ga", 0.9979, 0.506, 0.0843], ["In", 0.2453, 0.753, 0.0832], ["Ga", 0.4985, 0.0069, 0.0822], ["In", 0.7528, 0.2444, 0.0841], ["Ga", 0.4961, 0.502, 0.0843], ["In", 0.7371, 0.7627, 0.0839], ["As", 0.112, 0.3987, 0.0393], ["As", 0.3837, 0.1398, 0.0399], ["As", 0.1087, 0.8872, 0.0425], ["As", 0.3747, 0.6204, 0.0423], ["As", 0.6193, 0.3772, 0.0467], ["As", 0.8799, 0.1291, 0.0373], ["As", 0.6233, 0.8983, 0.0376], ["As", 0.8789, 0.6384, 0.0461], ["Ga", 0.9843, 0.2802, 0.0012], ["In", 0.2613, 0.9953, 0.0024], ["Ga", 0.9745, 0.7746, 0.0045], ["In", 0.2262, 0.5366, 0.9905], ["Ga", 0.524, 0.2492, 0.0027], ["In", 0.754, 0.0182, 0.9847], ["Ga", 0.48, 0.7743, 0.0123], ["In", 0.7762, 0.485, 0.0085], ["Al", 0.4917, 0.8093, 0.7531], ["O", 0.1503, 0.1068, 0.4391], ["O", 0.385, 0.3835, 0.655], ["Si", 0.7722, 0.8591, 0.6369], ["O", 0.2258, 0.8123, 0.8529], ["O", 0.9765, 0.051, 0.9169], ["O", 0.2212, 0.1816, 0.6595], ["O", 0.8109, 0.4948, 0.8038], ["O", 0.8792, 0.3758, 0.9762], ["O", 0.8962, 0.8845, 0.9752], ["O", 0.9087, 0.0561, 0.7751], ["O", 0.5101, 0.2299, 0.4769], ["Si", 0.4551, 0.2525, 0.8648], ["O", 0.6401, 0.4563, 0.512], ["O", 0.598, 0.5094, 0.7522], ["O", 0.708, 0.6907, 0.7874], ["O", 0.2222, 0.5304, 0.5347], ["O", 0.3595, 0.8577, 0.9878], ["Si", 0.3523, 0.7732, 0.866], ["O", 0.8795, 0.0508, 0.5417], ["Al", 0.1907, 0.0333, 0.5612], ["Al", 0.6046, 0.6798, 0.6742], ["O", 0.3305, 0.1942, 0.8587], ["O", 0.1744, 0.6337, 0.4682], ["O", 0.5977, 0.0542, 0.7179], ["O", 0.8994, 0.8321, 0.6512], ["Al", 0.3682, 0.7703, 0.9464], ["O", 0.5709, 0.0168, 0.8432], ["O", 0.9086, 0.2472, 0.9091], ["Si", 0.9755, 0.7164, 0.6473], ["Al", 0.9261, 0.968, 0.8135], ["Si", 0.1809, 0.9411, 0.8453], ["O", 0.421, 0.403, 0.5591], ["O", 0.2484, 0.6784, 0.9464], ["Al", 0.8235, 0.4954, 0.6733], ["Al", 0.8896, 0.4146, 0.7727], ["O", 0.1915, 0.6322, 0.7905], ["O", 0.119, 0.9093, 0.5714], ["Si", 0.5629, 0.885, 0.8359], ["Al", 0.5896, 0.4276, 0.9396], ["O", 0.5087, 0.1045, 0.5371], ["Al", 0.2982, 0.6982, 0.7654], ["Si", 0.8706, 0.1157, 0.4984], ["O", 0.8516, 0.0864, 0.8412], ["Si", 0.671, 0.4452, 0.7221], ["Si", 0.6858, 0.4663, 0.4704], ["Al", 0.838, 0.6344, 0.8088], ["O", 0.7199, 0.9111, 0.5224], ["O", 0.8161, 0.3808, 0.6441], ["O", 0.3848, 0.8375, 0.905], ["O", 0.4166, 0.3788, 0.8857], ["O", 0.5959, 0.8688, 0.7876], ["O", 0.4522, 0.676, 0.7717], ["Si", 0.2316, 0.1087, 0.4777], ["Si", 0.6154, 0.8678, 0.4971], ["O", 0.5791, 0.2004, 0.6539], ["O", 0.5544, 0.9713, 0.4727], ["Al", 0.9641, 0.9068, 0.9304], ["O", 0.0801, 0.7208, 0.6771], ["O", 0.4963, 0.8517, 0.5242], ["Si", 0.9611, 0.5812, 0.877], ["O", 0.6265, 0.319, 0.7172], ["O", 0.4155, 0.197, 0.6967], ["O", 0.2563, 0.0529, 0.7366], ["O", 0.9067, 0.034, 0.4635], ["O", 0.3606, 0.6383, 0.8713], ["O", 0.4208, 0.4382, 0.4854], ["O", 0.7944, 0.1589, 0.6264], ["O", 0.0955, 0.8451, 0.9376], ["O", 0.0465, 0.9401, 0.8394], ["O", 0.8595, 0.8937, 0.8942], ["Al", 0.9829, 0.1901, 0.5564], ["Si", 0.0227, 0.1833, 0.9213], ["O", 0.2872, 0.2407, 0.4711], ["O", 0.1229, 0.2085, 0.8917], ["O", 0.0962, 0.7144, 0.5333], ["Al", 0.8433, 0.0473, 0.8884], ["O", 0.6197, 0.1534, 0.9773], ["O", 0.5275, 0.196, 0.899], ["O", 0.2761, 0.7331, 0.6455], ["O", 0.4008, 0.3496, 0.4218], ["O", 0.761, 0.8678, 0.7372], ["O", 0.06, 0.2007, 0.965], ["O", 0.9106, 0.3369, 0.4221], ["Al", 0.6646, 0.0941, 0.6329], ["O", 0.4813, 0.3447, 0.9617], ["O", 0.6936, 0.1346, 0.7882], ["Si", 0.0443, 0.7968, 0.5655], ["O", 0.2082, 0.3775, 0.6089], ["Al", 0.6423, 0.1861, 0.928], ["O", 0.1122, 0.1531, 0.5822], ["O", 0.7127, 0.9642, 0.6606], ["Si", 0.2803, 0.4549, 0.6412], ["Al", 0.2899, 0.453, 0.5692], ["O", 0.898, 0.4866, 0.902], ["O", 0.0295, 0.4702, 0.7715], ["O", 0.8041, 0.5342, 0.4613], ["O", 0.7288, 0.7246, 0.9276], ["O", 0.6756, 0.5427, 0.685], ["O", 0.6941, 0.751, 0.6435], ["Al", 0.4988, 0.4783, 0.5266], ["O", 0.4995, 0.7129, 0.9634], ["Si", 0.0631, 0.5819, 0.796], ["O", 0.324, 0.5517, 0.6085], ["O", 0.6467, 0.1376, 0.4277], ["O", 0.7431, 0.0752, 0.9247], ["O", 0.9043, 0.605, 0.6567], ["Al", 0.3525, 0.3312, 0.933], ["O", 0.5456, 0.5424, 0.9115], ["O", 0.8574, 0.6674, 0.8603], ["O", 0.5429, 0.5365, 0.8322], ["Al", 0.8476, 0.3704, 0.9254], ["Si", 0.3799, 0.6774, 0.6227], ["Si", 0.4273, 0.7342, 0.5405], ["Si", 0.1141, 0.7095, 0.9392], ["Al", 0.5672, 0.1903, 0.7047], ["O", 0.3962, 0.1857, 0.6038], ["O", 0.6984, 0.3315, 0.9267], ["O", 0.7748, 0.9137, 0.5944], ["Al", 0.282, 0.1421, 0.7005], ["O", 0.6581, 0.529, 0.9691], ["Al", 0.4586, 0.5282, 0.8703], ["Si", 0.2061, 0.6691, 0.6795], ["O", 0.9661, 0.6786, 0.7891], ["O", 0.4992, 0.6251, 0.5323], ["O", 0.9213, 0.8318, 0.5466], ["O", 0.0409, 0.5461, 0.8421], ["O", 0.439, 0.8266, 0.8348], ["O", 0.352, 0.8613, 0.7607], ["Al", 0.5576, 0.1185, 0.8061], ["O", 0.1628, 0.0863, 0.5152], ["O", 0.0243, 0.7226, 0.6037], ["Al", 0.7707, 0.7744, 0.8839], ["Si", 0.8752, 0.2713, 0.6254], ["O", 0.8222, 0.8613, 0.8109], ["Al", 0.6618, 0.9304, 0.7071], ["O", 0.6477, 0.8082, 0.8598], ["O", 0.3064, 0.1871, 0.9312], ["O", 0.2417, 0.9939, 0.8084], ["O", 0.5196, 0.2509, 0.8258], ["O", 0.5589, 0.031, 0.604], ["O", 0.9601, 0.2132, 0.5077], ["Si", 0.6425, 0.2093, 0.468], ["Si", 0.2475, 0.1471, 0.8913], ["O", 0.0, 0.2544, 0.6447], ["Si", 0.4579, 0.088, 0.5797], ["O", 0.2197, 0.015, 0.8829], ["O", 0.6032, 0.5371, 0.4392], ["Si", 0.2001, 0.649, 0.5136], ["O", 0.6924, 0.3339, 0.454], ["O", 0.3367, 0.0211, 0.4758], ["Si", 0.8269, 0.1506, 0.7943], ["Al", 0.4321, 0.0005, 0.5135], ["O", 0.5672, 0.7992, 0.7093], ["Al", 0.4346, 0.2454, 0.6473], ["O", 0.2562, 0.4245, 0.9503], ["O", 0.4829, 0.6485, 0.6494], ["O", 0.0634, 0.6628, 0.9801], ["O", 0.7374, 0.1554, 0.4951], ["Si", 0.7328, 0.8273, 0.7788], ["Al", 0.5738, 0.5933, 0.7898], ["Al", 0.6153, 0.647, 0.9402], ["O", 0.3101, 0.7363, 0.5163], ["O", 0.2064, 0.5303, 0.6698], ["O", 0.8738, 0.2743, 0.7868], ["O", 0.6476, 0.7593, 0.4737], ["O", 0.0431, 0.6538, 0.9057], ["Al", 0.1322, 0.2378, 0.6256], ["O", 0.269, 0.6873, 0.7183], ["O", 0.8146, 0.4443, 0.7244], ["Si", 0.3248, 0.9984, 0.772], ["O", 0.3434, 0.0095, 0.5611], ["Si", 0.406, 0.317, 0.4675], ["Si", 0.8234, 0.9236, 0.5524], ["O", 0.4051, 0.7518, 0.5852], ["O", 0.4419, 0.0621, 0.7801], ["O", 0.9068, 0.2876, 0.5804]]}, "definitions": "The barrier for holes is the channel's valence edge less the insulator's, and that for electrons is the insulator's conduction edge less the channel's. By our own rule, the glass's valence edge passes over one filled level for every 20 anions, which in oxides usually puts it 0.2 to 0.7 eV under the highest, and with nitrogen can put it further. Its conduction edge passes over up to as many empty levels that are spread over fewer than ten atoms.", "run_times": ["r²SCAN and HSE06 on the channel's crystal in our DFT code (8 atoms): 279 s on 16 vCPUs (AMD EPYC).", "melt, quench and vibrations of the glass with PET-MAD, 6 runs (121 atoms): 1,973 to 2,787 s each on 4 vCPUs (AMD EPYC).", "r²SCAN relaxation of the glass in our DFT code, 6 runs (121 atoms): 88 to 274 s each on 16 vCPUs (AMD EPYC).", "levels of the glass in our DFT code, once with HSE06 and twice with dielectric-dependent PBE0, 6 runs (121 atoms): 221 to 248 s each on 16 vCPUs (AMD EPYC).", "melt and quench of the insulator on the channel with PET-MAD, 10 runs (265 atoms): 901 to 1,931 s each on 16 vCPUs (AMD EPYC, Intel Xeon).", "r²SCAN relaxation of the stack in our DFT code, 10 runs (265 atoms): 220 to 509 s each on 16 vCPUs (AMD EPYC, Intel Xeon)."]}